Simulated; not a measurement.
{"formula": "Ti3Pd4In2", "space_group": "C2/m", "property": "magnetic moments under pressure", "method": {"name": "r²SCAN, from cells of slightly less and more volume with the shape and atoms relaxed, at 0 K", "program": "dft", "known_error": "In our tests of r²SCAN on three strongly magnetic metals, the net moment's fall with pressure was within 12% of the measured one in two of them, but three times too small in YFe₂, and in 29 crystals whose d ln m/d ln V was 1 or more, another meta-GGA found no magnetic order in half, and typically differed by a factor of two in the rest."}, "notes": ["The remaining notes are on the crystal's structure and ground state.", "r²SCAN can give a metal moments that are too large, or that the real one lacks, and can choose the wrong order."], "caution": "The crystal's structure or ground state is in some doubt; see the notes after the results.", "values": {"log_moment_slope_with_log_volume": 1.79, "hydrostatic_bulk_modulus_GPa": 142}, "structure": {"cell": {"a": 8.015, "b": 4.357, "c": 8.52, "beta": 93.93}, "sites": [["Ti", "2a", 0, 0, 0], ["Ti", "4i", 0.3265, 0, 0.43], ["Pd", "4i", 0.0048, 0, 0.6625], ["Pd", "4i", 0.3342, 0, 0.0955], ["In", "4i", 0.3372, 0, 0.7748]], "relaxed_in": "r²SCAN", "starting_structure": "a calculated one from the Alexandria database"}, "ground_state": {"method": "r²SCAN", "program": "dft", "energy_above_hull_meV_per_atom": 13, "magnetic_order": "antiferromagnetic"}, "notes_on_the_results": {"notes": ["With 2% less and more volume (steps of 0.02 in ln V), and the shape and atoms relaxed, in the same magnetic order, the pressure changes by +2.98 and −2.69 GPa, which is a bulk modulus of 142 GPa. Each 1% of volume changes a by −0.13%, b by 0.71% and c by 0.35%, and the angles too.", "The integral of the spin density's size, which is 0.24 μB per atom, changes by −3.40% when squeezed and by +3.77% when stretched, so d ln m/d ln V is 1.79.", "The remaining notes are on the crystal's structure and ground state.", "The crystal's relaxation began in space group P-3m1 with 9 atoms in the primitive cell, and didn't keep that symmetry.", "Against the structure on which the magnetic orders were first compared, the lowest one's relaxation strains the crystal by up to 5.1% and shifts atoms by up to 0.05 Å."]}, "run_times": {"this_property": ["r²SCAN relaxation in a fixed cell, 9 runs (18 atoms, 288 k-points, spin-polarised): from 94 s (2 steps) to 2.8 min (4 steps) on 16 vCPUs (AMD EPYC), summing to 18 min."]}}